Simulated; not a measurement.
{"formula": "CaRu2CP", "space_group": "Cmcm", "property": "Bader charges", "method": {"name": "r²SCAN, with Bader's analysis of the density", "program": "our DFT code", "known_error": "In our tests on over 100 crystals, our DFT code's and VASP's mean charges of an element differed by 0.01 e in the median, and by about 0.3 e at most, in perchlorates, where our DFT code's match a calculation with all the electrons."}, "notes": ["A Bader charge is not an oxidation state: in a salt it's usually smaller, and in an alloy it also counts how the atoms share the space.", "Our own script averages the atoms' charges, and gives any maximum of the density on a bond between two like atoms of a non-metal or metalloid to those atoms.", "Electrons between the atoms, as in an electride, count as an atom's unless the density has a maximum there."], "structure": {"cell": {"a": 3.81, "b": 10.883, "c": 7.071}, "sites": [["Ca", "4c", 0, 0.457, 0.25], ["Ru", "8f", 0, 0.1656, 0.0532], ["C", "4a", 0, 0, 0], ["P", "4c", 0, 0.7315, 0.25]], "relaxed_in": "r²SCAN", "starting_structure": "a calculated one, made by putting other elements into a structure from the Materials Project or the Crystallography Open Database and relaxing it with the learned potential PET-OMat"}, "values": {"mean_charges_e": {"Ca": 1.43, "Ru": 0.07, "C": -0.99, "P": -0.58}, "mean_basin_volumes_Å3": {"Ca": 12.0, "Ru": 16.2, "C": 12.7, "P": 16.2}}, "ground_state": {"method": "r²SCAN", "program": "our DFT code", "energy_above_hull_meV_per_atom": 28, "magnetic_order": "none"}, "run_times": {"this_property": ["Our DFT code, r²SCAN single point with Bader charges (10 atoms, 600 k-points): 30 s on 4 vCPUs (AMD EPYC)."]}}